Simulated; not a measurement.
{"formula": "BaIn2", "space_group": "Imma", "property": "plasma frequency and Fermi velocity", "method": {"name": "r²SCAN", "program": "The DFT code and BoltzTraP2 26.3.1", "known_error": "In our tests on 28 metals, its plasma frequencies missed the measured ones by 13% in the median and were mostly too high, most of all in the magnets Fe and FeSn, at 1.7 and 2.6 times the measured."}, "notes": ["BoltzTraP2 interpolated the bands from 1245 irreducible k-points. The sums over the Fermi surface are at 300 K, without spin–orbit coupling. The plasma frequency is Drude's, unscreened. All electrons are taken to have one mean free path λ, which isn't calculated. Correlations that make electrons heavier are left out."], "caution": "The crystal's structure or ground state is in some doubt; see the notes after the results.", "structure": {"cell": {"a": 5.282, "b": 8.609, "c": 8.602}, "sites": [["Ba", "4e", 0, 0.25, 0.0479], ["In", "8h", 0, 0.0686, 0.661]], "relaxed_in": "r²SCAN", "starting_structure": "a calculated one from the Materials Project"}, "values": {"plasma_frequency_eV": 2.17, "rms_fermi_velocity_1e5_m_per_s": 5.48, "resistivity_times_mean_free_path_1e-16_ohm_m2": 61.1, "lowest_plasma_frequency_eV": 1.74, "highest_plasma_frequency_eV": 2.66, "resistivity_times_mean_free_path_along_best_axis_1e-16_ohm_m2": 43.0, "resistivity_times_mean_free_path_along_worst_axis_1e-16_ohm_m2": 84.1}, "ground_state": {"method": "r²SCAN", "program": "dft", "energy_above_hull_meV_per_atom": 0, "magnetic_order": "none"}, "notes_on_the_results": {"notes": ["The plasma frequency is 2.66 eV along a, 2.00 along c and 1.74 along b, with a root mean square of 2.17.", "The resistivity times λ is 43.0 × 10⁻¹⁶ Ω m² along a, 71.8 along c and 84.1 along b, with a harmonic mean of 61.1.", "The remaining notes are on the crystal's structure and ground state.", "Learned potentials relaxed some other structures of this formula and put them higher, and DFT didn't calculate them, so one may still be lower."]}, "run_times": {"this_property": ["r²SCAN single point with band energies (6 atoms, 256 k-points, bands at 71 k-points): 13 s on 4 vCPUs (AMD EPYC).", "r²SCAN single point with band energies, 6 runs (6 atoms, 256 k-points): from 8 s (bands at 320 k-points) to 39 s (bands at 1,245 k-points) on 16 vCPUs, summing to 1.9 min.", "BoltzTraP2, band interpolation and Boltzmann transport, 4 runs (6 atoms, 4 bands): from 5 s (71 irreducible k-points) to 13 s (1,245 irreducible k-points) on 4 vCPUs (AMD EPYC), summing to 29 s.", "Together these used 33 vCPU-minutes."]}}